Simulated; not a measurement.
{"material": "amorphous SiO₂/largely crystalline HfO₂ with an oxide layer of 75% Ag and 25% Mo", "family": "dipole layers between amorphous silica and largely crystalline hafnia", "design": {"dopant": "Mo", "codopant": "Ag", "share": 75}, "added_cations_1e14_per_cm2": {"Ag": 5.44, "Mo": 1.81}, "method": "Learned potentials made this structure. NEP89 quenched the two films, and PET-MAD relaxed them, and then, with every mass set to 25 u, melted the middle of the stack at 5000 K, held it at 3200 K for 4.5 ps, cooled it to 1400 K in 9 ps and then to 100 K, and relaxed it. r²SCAN at 500 eV (PAW, Γ point, dipole correction) then relaxed it for up to 12 steps, towards 0.12 eV/Å. Atoms tagged 0 stayed where the potentials put them, and those tagged 2 moved as one body. The undoped stacks' and crystalline oxides' values were calculated beforehand in the DFT code, with the same PAW files. A threshold shift is the vacuum step of a blank, which is the same stack with a layer of HfO₂, less this stack's.", "check_against_measurements": "This method missed its check: for six elements, differences between mean shifts were 0.32 V off, where 0.25 was allowed and predicting no change gives 0.44. That supports a large change's direction, and not its size. The other quantities are unchecked. No measured shift was compared for Ag. No measured shift was compared for Mo.", "limits": "There is no silicon channel, gate metal or fixed charge, and the layer was put at the interface by hand. The potentials have no explicit long-range electrostatics. PET-MAD's energies favour large dipoles more than r²SCAN's do, so it probably exaggerates differences between layers. The slab's free faces can set its gap. The melt's height is fixed by an assumed volume for each oxide, which the added thickness mostly repeats.", "note": "This is one small glass. Its step scatters from glass to glass by 0.6 to 1.2 V, depending on the layer, so only the mean of many is a prediction. A state's shares are as the DFT code divides it among the atoms, and another division would give other shares.", "zero_of_the_shifts": "The blank only adds HfO₂ to HfO₂, which should shift nothing, yet its vacuum step lies 0.26 ± 0.05 V from that of the stack with no layer, for an unknown cause. So the zero of these shifts is unsure by about that much, and those from the blank were mostly more negative than the measured ones.", "threshold_shift_of_all_cells_V": {"mean": -0.892, "standard_error": 0.084, "cells": 124, "mean_from_the_stack_with_no_layer": -0.617}, "r2SCAN": {"vacuum_step_hafnia_less_silica_eV": 1.392, "slab_gap_eV": 1.194, "highest_filled_state_shares": {"O": 0.95, "Si": 0.0, "Hf": 0.05, "Ag": 0.0, "Mo": 0.0}, "lowest_empty_state_shares": {"O": 0.37, "Si": 0.01, "Hf": 0.03, "Ag": 0.02, "Mo": 0.57}, "threshold_shift_V": -2.409, "largest_force_left_eV_per_angstrom": 0.11, "dopants": {"Ag": {"effective_coordination_number": 3.6, "oxygen_bond_angstrom": 2.378, "share_of_its_oxygens_on_Si": 0.77, "share_of_its_oxygens_on_Hf": 0.32}, "Mo": {"effective_coordination_number": 4.03, "oxygen_bond_angstrom": 1.788, "share_of_its_oxygens_on_Si": 0.33, "share_of_its_oxygens_on_Hf": 0.44}}, "Si_O_Si_bridges": 43, "oxygens_on_one_Si": 10, "O_O_bonds": 0}, "structure_from_the_learned_potentials": {"cell_angstrom": [10.5, 10.5, 29.0], "elements": "O Si O O O Si Si Si Si O O Si O O O O Si O O O O O O Si O Si O O O O O Si O O O O Si O O Si O O Si O Si Si O O O Si Si Si Si O Si Si O Si O O O Si Si O O O O O O O O O O Hf O O O Hf Hf Hf O O O Hf O O O O Hf Hf Hf Hf O Hf Hf O O O O O Hf Hf O O O Hf Hf Hf O O O O O O O Hf O O O O O O O Hf O O Hf Hf Hf O O Hf O O O O Hf O O O O O O Hf Ag Mo O Ag O O O Ag Ag O Mo O Ag O O O Ag", "tags": "10011101111111000001100011010111011110101011100001010001110100000111000122221112212121111111212211222121222122221112111221121212211122112211221211111111111111111", "positions_angstrom": [[2.82, 7.86, 11.683], [4.524, 10.298, 5.872], [1.972, 4.996, 6.418], [3.154, 10.133, 10.002], [4.146, 4.923, 10.812], [5.564, 2.684, 14.06], [3.104, 3.962, 6.988], [2.095, 7.087, 12.999], [5.872, 9.832, 11.208], [0.98, 8.734, 10.049], [9.658, 4.511, 11.579], [0.687, 9.754, 13.325], [1.052, 3.209, 12.96], [7.369, 2.89, 10.245], [4.598, 0.019, 7.51], [3.506, 0.895, 5.209], [0.924, 6.164, 6.883], [7.426, 4.479, 6.265], [9.435, 8.549, 8.582], [3.24, 6.571, 14.016], [5.822, 0.926, 10.974], [1.912, 10.171, 6.814], [0.801, 6.593, 8.452], [9.848, 1.529, 6.216], [1.013, 8.174, 13.518], [8.792, 5.853, 11.373], [3.828, 8.836, 5.648], [8.111, 1.28, 12.128], [4.62, 3.964, 6.321], [8.447, 1.22, 16.576], [3.3, 2.427, 10.031], [10.491, 7.639, 9.398], [3.237, 8.404, 8.167], [6.166, 3.081, 12.584], [8.373, 6.458, 12.814], [6.203, 10.017, 14.845], [2.212, 9.197, 10.97], [7.57, 10.186, 7.465], [7.396, 5.52, 10.558], [2.565, 8.672, 6.692], [9.784, 9.859, 12.478], [9.697, 3.078, 6.623], [6.847, 2.088, 11.514], [4.991, 9.51, 12.553], [4.773, 10.271, 14.042], [2.15, 1.126, 6.092], [9.974, 0.565, 7.53], [9.91, 5.659, 6.499], [6.497, 2.114, 6.852], [3.112, 4.018, 9.984], [7.138, 0.727, 6.282], [8.647, 10.389, 11.493], [8.919, 4.444, 6.971], [8.658, 4.427, 8.59], [4.135, 9.626, 8.795], [7.332, 4.291, 9.495], [5.379, 9.09, 9.784], [0.767, 4.381, 11.92], [6.092, 4.233, 8.467], [1.766, 10.234, 12.14], [2.488, 2.455, 6.988], [8.942, 10.105, 8.348], [6.124, 3.7, 6.924], [1.508, 7.546, 6.209], [8.492, 1.073, 5.437], [9.654, 6.932, 10.557], [8.973, 0.181, 9.894], [1.191, 5.846, 12.522], [3.309, 4.565, 8.454], [6.03, 0.002, 5.336], [0.724, 1.404, 5.359], [1.53, 4.271, 10.472], [3.554, 2.718, 21.973], [5.304, 3.835, 22.254], [0.057, 5.245, 21.772], [5.297, 5.206, 23.723], [0.687, 10.295, 17.708], [7.12, 0.017, 19.686], [7.167, 5.396, 19.666], [7.057, 1.252, 23.364], [7.055, 10.495, 21.782], [3.195, 2.024, 18.828], [1.803, 10.456, 23.736], [5.198, 3.007, 18.623], [7.051, 7.969, 21.965], [5.222, 9.261, 19.933], [8.688, 6.532, 20.134], [1.599, 7.949, 16.248], [2.023, 9.766, 16.322], [3.623, 0.187, 19.632], [10.397, 5.635, 19.741], [1.974, 3.635, 18.274], [3.542, 5.246, 21.773], [8.986, 3.078, 18.222], [8.808, 3.834, 22.257], [8.801, 5.208, 23.724], [4.438, 7.099, 16.605], [5.462, 4.151, 20.162], [8.809, 10.456, 23.734], [5.304, 10.456, 23.737], [5.302, 9.086, 22.264], [5.22, 8.298, 17.987], [3.551, 10.494, 21.78], [1.948, 9.493, 20.141], [0.056, 2.719, 21.975], [3.548, 6.497, 23.358], [1.805, 3.836, 22.261], [0.132, 9.385, 19.324], [0.056, 10.496, 21.776], [0.05, 7.97, 21.968], [5.308, 2.399, 23.784], [1.797, 7.649, 23.788], [5.46, 1.279, 19.699], [4.589, 1.375, 13.769], [4.758, 3.887, 14.759], [3.556, 1.249, 23.364], [6.705, 6.08, 15.124], [0.376, 2.758, 17.443], [6.813, 2.072, 14.854], [1.807, 2.398, 23.791], [5.302, 7.646, 23.786], [6.096, 6.817, 18.847], [9.468, 6.812, 15.588], [7.049, 6.499, 23.353], [8.945, 3.962, 20.057], [7.047, 5.245, 21.768], [3.76, 5.404, 15.874], [8.802, 9.087, 22.26], [0.056, 1.247, 23.364], [6.679, 9.745, 17.59], [0.114, 7.563, 18.662], [0.594, 6.401, 16.939], [7.058, 2.72, 21.97], [8.798, 7.648, 23.785], [7.056, 3.862, 18.09], [1.362, 3.86, 20.097], [1.8, 9.087, 22.261], [3.55, 7.969, 21.974], [8.807, 4.22, 14.774], [1.668, 5.679, 18.483], [1.801, 5.207, 23.735], [8.806, 2.399, 23.791], [8.74, 9.369, 20.094], [0.05, 6.5, 23.358], [1.323, 1.59, 9.432], [6.847, 0.716, 16.221], [3.553, 9.716, 14.854], [4.958, 6.825, 10.322], [1.832, 5.037, 16.006], [0.857, 0.033, 14.698], [3.933, 4.175, 17.494], [3.695, 4.492, 12.854], [2.756, 1.932, 12.209], [7.392, 9.326, 11.457], [8.356, 5.855, 14.604], [8.3, 1.437, 19.139], [0.482, 2.753, 15.128], [5.594, 1.609, 17.031], [9.658, 5.088, 17.868], [3.588, 9.688, 17.825], [5.363, 7.453, 13.98]]}, "structure_after_r2SCAN": {"cell_angstrom": [10.5, 10.5, 29.0], "elements": "O Si O O O Si Si Si Si O O Si O O O O Si O O O O O O Si O Si O O O O O Si O O O O Si O O Si O O Si O Si Si O O O Si Si Si Si O Si Si O Si O O O Si Si O O O O O O O O O O Hf O O O Hf Hf Hf O O O Hf O O O O Hf Hf Hf Hf O Hf Hf O O O O O Hf Hf O O O Hf Hf Hf O O O O O O O Hf O O O O O O O Hf O O Hf Hf Hf O O Hf O O O O Hf O O O O O O Hf Ag Mo O Ag O O O Ag Ag O Mo O Ag O O O Ag", "tags": "10011101111111000001100011010111011110101011100001010001110100000111000122221112212121111111212211222121222122221112111221121212211122112211221211111111111111111", "positions_angstrom": [[2.844, 7.824, 11.608], [4.524, 10.298, 5.872], [1.972, 4.996, 6.418], [3.15, 10.125, 9.989], [4.102, 4.774, 10.839], [5.544, 2.629, 14.002], [3.104, 3.962, 6.988], [2.137, 7.044, 12.937], [5.863, 9.827, 11.15], [0.98, 8.729, 10.03], [9.626, 4.522, 11.549], [0.676, 9.69, 13.293], [1.042, 3.171, 12.845], [7.402, 2.88, 10.224], [4.598, 0.019, 7.51], [3.506, 0.895, 5.209], [0.924, 6.164, 6.883], [7.426, 4.479, 6.265], [9.435, 8.549, 8.582], [3.296, 6.52, 13.916], [5.843, 0.922, 10.884], [1.912, 10.171, 6.814], [0.801, 6.593, 8.452], [9.848, 1.529, 6.216], [1.021, 8.113, 13.424], [8.756, 5.866, 11.378], [3.828, 8.836, 5.648], [8.099, 1.257, 12.11], [4.62, 3.964, 6.321], [8.395, 1.168, 16.521], [3.167, 2.351, 9.917], [10.484, 7.634, 9.403], [3.237, 8.404, 8.167], [6.14, 3.064, 12.528], [8.312, 6.456, 12.809], [6.149, 9.958, 14.726], [2.22, 9.176, 10.949], [7.57, 10.186, 7.465], [7.372, 5.527, 10.54], [2.565, 8.672, 6.692], [9.767, 9.81, 12.451], [9.697, 3.078, 6.623], [6.847, 2.072, 11.479], [4.933, 9.519, 12.439], [4.719, 10.239, 13.936], [2.15, 1.126, 6.092], [9.974, 0.565, 7.53], [9.91, 5.659, 6.499], [6.497, 2.114, 6.852], [3.05, 3.952, 9.952], [7.138, 0.727, 6.282], [8.637, 10.368, 11.482], [8.919, 4.444, 6.971], [8.658, 4.427, 8.59], [4.135, 9.626, 8.795], [7.332, 4.288, 9.496], [5.381, 9.073, 9.737], [0.739, 4.369, 11.844], [6.092, 4.233, 8.467], [1.749, 10.199, 12.114], [2.488, 2.455, 6.988], [8.942, 10.105, 8.348], [6.124, 3.7, 6.924], [1.508, 7.546, 6.209], [8.492, 1.073, 5.437], [9.626, 6.935, 10.55], [9.006, 0.193, 9.886], [1.222, 5.817, 12.422], [3.309, 4.565, 8.454], [6.03, 0.002, 5.336], [0.724, 1.404, 5.359], [1.46, 4.245, 10.372], [3.502, 2.595, 21.88], [5.252, 3.712, 22.162], [0.005, 5.122, 21.68], [5.245, 5.083, 23.631], [0.622, 10.18, 17.645], [7.092, -0.072, 19.617], [7.131, 5.275, 19.584], [7.005, 1.129, 23.271], [7.002, 10.372, 21.689], [3.142, 1.888, 18.745], [1.751, 10.333, 23.643], [5.15, 2.887, 18.541], [6.999, 7.846, 21.872], [5.174, 9.141, 19.844], [8.641, 6.426, 20.043], [1.556, 7.86, 16.151], [1.98, 9.668, 16.29], [3.569, 0.071, 19.565], [10.337, 5.532, 19.662], [1.922, 3.481, 18.23], [3.49, 5.123, 21.68], [8.918, 2.973, 18.119], [8.756, 3.711, 22.164], [8.749, 5.086, 23.632], [4.347, 6.984, 16.6], [5.403, 4.048, 20.054], [8.757, 10.333, 23.641], [5.252, 10.334, 23.644], [5.25, 8.964, 22.172], [5.19, 8.208, 17.959], [3.499, 10.371, 21.688], [1.907, 9.369, 20.046], [0.004, 2.596, 21.882], [3.496, 6.374, 23.265], [1.752, 3.713, 22.168], [0.081, 9.282, 19.272], [0.004, 10.373, 21.684], [-0.002, 7.847, 21.875], [5.256, 2.276, 23.691], [1.744, 7.526, 23.695], [5.414, 1.159, 19.585], [4.542, 1.347, 13.67], [4.721, 3.816, 14.701], [3.503, 1.126, 23.271], [6.675, 5.913, 15.164], [0.321, 2.663, 17.362], [6.786, 1.997, 14.774], [1.755, 2.276, 23.698], [5.25, 7.523, 23.693], [6.122, 6.724, 18.725], [9.397, 6.815, 15.55], [6.997, 6.376, 23.26], [8.886, 3.863, 19.948], [6.995, 5.122, 21.676], [3.688, 5.282, 15.836], [8.75, 8.964, 22.168], [0.004, 1.125, 23.272], [6.65, 9.645, 17.472], [0.091, 7.457, 18.59], [0.536, 6.312, 16.868], [7.006, 2.597, 21.878], [8.746, 7.526, 23.692], [6.991, 3.732, 17.987], [1.303, 3.717, 20.02], [1.748, 8.964, 22.168], [3.498, 7.847, 21.881], [8.855, 4.192, 14.682], [1.606, 5.525, 18.361], [1.749, 5.084, 23.642], [8.753, 2.276, 23.698], [8.678, 9.248, 19.998], [-0.002, 6.378, 23.265], [1.134, 1.559, 9.578], [6.808, 0.626, 16.154], [3.498, 9.667, 14.745], [4.829, 6.735, 10.356], [1.761, 4.995, 15.826], [0.819, -0.042, 14.665], [3.853, 4.049, 17.411], [3.549, 4.381, 12.877], [2.742, 1.847, 12.151], [7.382, 9.317, 11.399], [8.312, 5.807, 14.594], [8.269, 1.341, 19.084], [0.46, 2.8, 15.068], [5.519, 1.505, 16.912], [9.571, 5.006, 17.759], [3.55, 9.593, 17.735], [5.304, 7.628, 14.533]]}, "run_times": ["melt and quench of 2 cells with the learned potential PET-MAD, 64 runs (161 atoms): 1,907 to 6,423 s each on 4 vCPUs (AMD EPYC, Intel Xeon).", "r²SCAN relaxation, 124 runs (161 atoms): 119 to 1,151 s each on 16 vCPUs (AMD EPYC, Intel Xeon).", "HSE06 single point, 4 runs (161 atoms): 482 to 932 s each on 16 vCPUs (AMD EPYC, Intel Xeon)."]}